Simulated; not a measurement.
{"material": "CuS₂ on Ge(110)", "family": "metallic compounds on silicon and germanium", "design": {"semiconductor": "Ge", "face": "(110)", "contact": "CuS2"}, "name": "CuS₂ on Ge(110)", "semiconductor": "Ge", "semiconductor_face": "(110)", "contact": "CuS2", "contact_structure": "relaxed from COD 9000742", "contact_space_group": "Pa-3", "spin": "none, so any magnetic order is left out", "terminating_element": null, "segregated_element": null, "method": "Periodic cells of alternating semiconductor and contact, each with two interfaces and its own orientation of the contact, which takes the strain. The learned potential PET-MAD chose each cell's endings and arrangement. Our DFT code then relaxed all but the semiconductor's middle in r²SCAN (PAW, 480 eV). A barrier joins r²SCAN's Fermi level to the bulk's HSE06 band edges through the electrostatic potential in that middle, with spin–orbit coupling in the valence edge. It and the interface energy are means of the cell's two interfaces. The interface energy is against the bulk semiconductor and the strained contact, whose strain energy is the learned potential's, at the chemical potentials given, which are in the middle of any range that is left free, and against the pure element for any added atoms. That with no reservoir has each cell at the potentials that favour it least, of those that the two crystals allow. A relaxation has settled once its forces are under 0.12 eV/Å and the next step promises under 0.03 eV, or once they are under 0.35 eV/Å and two steps have gained under 0.03 eV.", "check_against_measurements": {"summary": "This method failed its comparison with measurements on such contacts. Against published barriers of 12 compound contacts on Si and Ge, half of them sputtered nitrides and most with one reading, it was 0.30 eV off (root mean square). The difference between two contacts was 0.36 eV off, which is worse than the 0.26 eV of predicting none, and had the right sign in only 7 of 18 pairs that differ by 0.2 eV or more. Three of the nitrides, including the worst miss, had an amorphous layer at the interface, which the calculation lacks, but it fails without them too. SiGe and interface energies are unchecked. So these values are this method's, and aren't known to be a real contact's.", "properties": {}}, "known_limit": "In the comparison with measurements, six of the seven contacts on Ge whose electron barriers were calculated under 0.35 eV measure 0.49 to 0.60 eV. So a low calculated electron barrier on Ge, or a high one for holes, is probably not a real contact's.", "notes": ["every interface is clean and at 0 K; the search lets the outer 3 to 4 Å of each crystal mix, which for a reactive metal can take up most or all of the contact, as that may be only 11 Å thick", "the search is short and can miss the lowest arrangement, and the barriers have no image lowering or band bending", "the k-mesh is shifted to leave out the zone's centre, so states at a band's very edge aren't sampled; a negative barrier means that the Fermi level lies in the band, and its size is rough", "VASP supplied the band edges' small steps from the k-mesh to the true extrema, and the spin–orbit shift"], "caution": "Some of these results are doubtful; see the notes after them.", "electron_barrier_eV": 0.58, "hole_barrier_eV": 0.07, "hse06_band_gap_eV": 0.65, "interface_energy_J_per_m2": 0.2, "interface_energy_with_no_reservoir_J_per_m2": 0.3, "values_are": "means over the cells", "cells_without_a_result": 0, "barrier_standard_error_eV": 0.13, "barrier_standard_error_is": "from these cells' scatter", "chemical_potentials_against_the_elements_eV": {"Ge": 0.0, "Cu": -0.28, "S": -0.14}, "cells": [{"contact_face": "(110)", "contact_strains_percent": [-1.9, -1.9], "area_angstrom2": 45.6, "formula": "Cu15Ge49S29", "electron_barrier_eV": 0.33, "hole_barrier_eV": 0.32, "interface_energy_J_per_m2": 0.16, "rough_electron_barriers_at_the_semiconductors_upper_and_lower_faces_from_the_field_in_its_middle_eV": [0.26, 0.4], "k_mesh": [6, 4, 1], "largest_force_eV_per_angstrom": 0.06, "relaxation_settled": true, "thickest_mixed_layer_angstrom": 2.0, "contact_atoms": 44, "contact_atoms_over_3.6_angstrom_from_the_semiconductors": 31, "structure_from_the_learned_potential": {"lattice_angstrom": [[0.0, 5.676, 0.0], [-8.027, 0.0, 0.0], [-2.345, -1.589, 41.74]], "species": ["S", "Cu", "Cu", "S", "S", "S", "S", "Cu", "Ge", "S", "Ge", "Ge", "S", "Ge", "Ge", "Ge", "Ge", "Ge", "Ge", "Ge", "Ge", "Ge", "Ge", "Ge", "Ge", "Ge", "Ge", "Ge", "Ge", "Ge", "Ge", "Ge", "Ge", "Ge", "Ge", "Ge", "Ge", "Ge", "Ge", "Ge", "Ge", "Ge", "Ge", "Ge", "Ge", "Ge", "Ge", "Ge", "Ge", "Ge", "Ge", "Ge", "Ge", "Ge", "Ge", "Ge", "Ge", "Ge", "Ge", "S", "S", "S", "Cu", "Cu", "S", "S", "S", "Cu", "Cu", "S", "S", "Cu", "Cu", "S", "S", "S", "S", "Cu", "Cu", "S", "S", "S", "S", "Cu", "Cu", "S", "S", "S", "S", "Cu", "Cu", "S", "S"], "cartesian_positions_angstrom": [[-5.675, 5.245, -17.052], [-1.641, 1.949, -16.524], [-5.476, 1.809, -16.366], [-2.378, 5.401, -15.945], [-0.807, 4.027, -15.886], [-5.543, 3.957, -15.466], [-5.106, 1.144, -14.117], [-7.366, 3.952, -14.125], [-3.118, 0.157, -13.791], [-1.412, 1.64, -13.522], [-5.866, 2.755, -12.601], [-3.868, 4.223, -12.074], [-0.169, 4.404, -11.869], [-1.902, 2.88, -11.732], [-5.982, 1.5, -10.302], [-4.027, -0.006, -10.087], [-7.987, 0.057, -9.987], [-1.999, 1.377, -9.848], [-6.011, 2.769, -8.123], [-4.056, 4.272, -8.047], [-7.98, 4.237, -8.02], [-2.017, 2.891, -7.965], [-6.02, 1.419, -6.02], [-2.007, 1.419, -6.02], [-4.013, 0.0, -6.02], [0.0, 0.0, -6.02], [-4.013, 4.257, -4.013], [0.0, 4.257, -4.013], [-2.007, 2.838, -4.013], [-6.02, 2.838, -4.013], [-2.007, 1.419, -2.007], [-6.02, 1.419, -2.007], [0.0, 0.0, -2.007], [-4.013, 0.0, -2.007], [0.0, 4.257, 0.0], [-4.013, 4.257, 0.0], [-6.02, 2.838, 0.0], [-2.007, 2.838, 0.0], [-6.02, 1.419, 2.007], [-2.007, 1.419, 2.007], [-4.013, 0.0, 2.007], [0.0, 0.0, 2.007], [-4.013, 4.257, 4.013], [0.0, 4.257, 4.013], [-2.007, 2.838, 4.013], [-6.02, 2.838, 4.013], [-2.007, 1.419, 6.02], [-6.02, 1.419, 6.02], [0.0, 0.0, 6.02], [-4.013, 0.0, 6.02], [-6.024, 2.877, 7.953], [-4.006, 4.248, 8.014], [-0.007, 4.252, 8.028], [-2.003, 2.796, 8.142], [-6.037, 1.554, 9.958], [-4.098, 0.047, 9.977], [-7.959, 5.701, 10.024], [-2.013, 1.313, 10.197], [-5.992, 3.205, 11.829], [-4.111, 4.505, 11.887], [-7.843, 4.577, 12.009], [-1.978, 1.835, 12.356], [-0.019, 0.914, 13.246], [-3.795, 0.686, 13.304], [-5.878, 1.832, 13.626], [-2.761, 5.343, 15.11], [-1.064, 0.904, 15.253], [-1.869, 3.149, 15.526], [-6.009, 3.06, 15.438], [-7.901, 3.796, 16.368], [-3.2, 2.426, 17.195], [-3.825, 0.156, 17.234], [-8.128, 0.284, 17.311], [-4.807, 3.698, 17.19], [-7.903, 2.488, 17.991], [-1.969, 5.254, 18.531], [-5.144, 0.806, 19.172], [-1.96, 3.016, 19.266], [-5.968, 3.079, 19.264], [-6.809, 5.345, 19.228], [-1.978, 0.8, 20.161], [-3.977, 3.635, 20.546], [-7.176, 2.47, 21.278], [-7.981, 0.222, 21.362], [-3.962, 0.219, 21.364], [-0.787, 3.645, 21.312], [-3.98, 2.488, 22.225], [-5.954, 5.309, 22.56], [-1.12, 0.82, 23.456], [-6.105, 3.061, 23.308], [-1.944, 3.061, 23.458], [-2.747, 5.286, 23.452], [-5.94, 0.874, 24.2]]}, "structure_relaxed_in_r2scan": {"lattice_angstrom": [[0.0, 5.676, 0.0], [-8.027, 0.0, 0.0], [-2.336, -1.601, 41.878]], "species": ["S", "Cu", "Cu", "S", "S", "S", "S", "Cu", "Ge", "S", "Ge", "Ge", "S", "Ge", "Ge", "Ge", "Ge", "Ge", "Ge", "Ge", "Ge", "Ge", "Ge", "Ge", "Ge", "Ge", "Ge", "Ge", "Ge", "Ge", "Ge", "Ge", "Ge", "Ge", "Ge", "Ge", "Ge", "Ge", "Ge", "Ge", "Ge", "Ge", "Ge", "Ge", "Ge", "Ge", "Ge", "Ge", "Ge", "Ge", "Ge", "Ge", "Ge", "Ge", "Ge", "Ge", "Ge", "Ge", "Ge", "S", "S", "S", "Cu", "Cu", "S", "S", "S", "Cu", "Cu", "S", "S", "Cu", "Cu", "S", "S", "S", "S", "Cu", "Cu", "S", "S", "S", "S", "Cu", "Cu", "S", "S", "S", "S", "Cu", "Cu", "S", "S"], "cartesian_positions_angstrom": [[-5.692, 5.261, -17.123], [-1.663, 1.913, -16.588], [-5.456, 1.83, -16.434], [-2.359, 5.42, -15.93], [-0.84, 3.978, -15.913], [-5.545, 3.96, -15.547], [-5.062, 1.176, -14.122], [-7.368, 3.894, -14.195], [-3.095, 0.163, -13.774], [-1.38, 1.635, -13.48], [-5.875, 2.756, -12.613], [-3.873, 4.218, -12.066], [-0.156, 4.372, -11.813], [-1.902, 2.893, -11.707], [-5.997, 1.501, -10.298], [-4.042, -0.003, -10.072], [-8.016, 0.051, -9.966], [-2.017, 1.384, -9.844], [-6.011, 2.769, -8.114], [-4.056, 4.269, -8.039], [-7.981, 4.237, -8.01], [-2.022, 2.893, -7.954], [-6.02, 1.419, -6.02], [-2.007, 1.419, -6.02], [-4.013, 0.0, -6.02], [0.0, 0.0, -6.02], [-4.013, 4.257, -4.013], [0.0, 4.257, -4.013], [-2.007, 2.838, -4.013], [-6.02, 2.838, -4.013], [-2.007, 1.419, -2.007], [-6.02, 1.419, -2.007], [0.0, 0.0, -2.007], [-4.013, 0.0, -2.007], [0.0, 4.257, 0.0], [-4.013, 4.257, 0.0], [-6.02, 2.838, 0.0], [-2.007, 2.838, 0.0], [-6.02, 1.419, 2.007], [-2.007, 1.419, 2.007], [-4.013, 0.0, 2.007], [0.0, 0.0, 2.007], [-4.013, 4.257, 4.013], [0.0, 4.257, 4.013], [-2.007, 2.838, 4.013], [-6.02, 2.838, 4.013], [-2.007, 1.419, 6.02], [-6.02, 1.419, 6.02], [0.0, 0.0, 6.02], [-4.013, 0.0, 6.02], [-6.024, 2.871, 7.948], [-4.008, 4.24, 8.002], [-0.007, 4.244, 8.016], [-2.005, 2.791, 8.132], [-6.036, 1.553, 9.966], [-4.102, 0.042, 9.952], [-7.956, 5.701, 9.995], [-2.016, 1.295, 10.183], [-5.996, 3.208, 11.82], [-4.12, 4.508, 11.872], [-7.841, 4.577, 11.99], [-1.976, 1.812, 12.334], [-0.021, 0.881, 13.251], [-3.781, 0.662, 13.286], [-5.879, 1.835, 13.6], [-2.774, 5.341, 15.105], [-1.092, 0.905, 15.24], [-1.866, 3.145, 15.504], [-5.974, 3.074, 15.404], [-7.891, 3.805, 16.347], [-3.201, 2.454, 17.204], [-3.828, 0.175, 17.257], [-8.113, 0.254, 17.301], [-4.816, 3.721, 17.174], [-7.886, 2.477, 17.944], [-1.971, 5.275, 18.535], [-5.147, 0.819, 19.17], [-1.971, 3.041, 19.289], [-5.969, 3.074, 19.251], [-6.806, 5.349, 19.238], [-1.991, 0.821, 20.173], [-3.985, 3.646, 20.574], [-7.178, 2.466, 21.259], [-7.997, 0.222, 21.396], [-3.958, 0.216, 21.391], [-0.782, 3.663, 21.297], [-3.99, 2.493, 22.252], [-5.955, 5.311, 22.597], [-1.136, 0.839, 23.483], [-6.109, 3.055, 23.31], [-1.956, 3.065, 23.505], [-2.749, 5.268, 23.502], [-5.924, 0.894, 24.229]]}}, {"contact_face": "(100)", "contact_strains_percent": [4.1, -1.9], "area_angstrom2": 68.3, "formula": "Cu20Ge82S47", "electron_barrier_eV": 0.64, "hole_barrier_eV": 0.01, "interface_energy_J_per_m2": 0.18, "rough_electron_barriers_at_the_semiconductors_upper_and_lower_faces_from_the_field_in_its_middle_eV": [0.53, 0.76], "k_mesh": [6, 2, 1], "largest_force_eV_per_angstrom": 0.093, "relaxation_settled": true, "thickest_mixed_layer_angstrom": 3.6, "contact_atoms": 67, "contact_atoms_over_3.6_angstrom_from_the_semiconductors": 41, "structure_from_the_learned_potential": {"lattice_angstrom": [[0.0, 5.676, 0.0], [-12.04, 0.0, 0.0], [-0.806, -1.399, 45.7]], "species": ["S", "S", "S", "S", "Cu", "Cu", "Cu", "Cu", "S", "S", "S", "S", "Ge", "S", "Ge", "Ge", "S", "S", "S", "Ge", "Ge", "Ge", "Ge", "S", "Ge", "Ge", "Ge", "Ge", "Ge", "Ge", "Ge", "Ge", "Ge", "Ge", "Ge", "Ge", "Ge", "Ge", "Ge", "Ge", "Ge", "Ge", "Ge", "Ge", "Ge", "Ge", "Ge", "Ge", "Ge", "Ge", "Ge", "Ge", "Ge", "Ge", "Ge", "Ge", "Ge", "Ge", "Ge", "Ge", "Ge", "Ge", "Ge", "Ge", "Ge", "Ge", "Ge", "Ge", "Ge", "Ge", "Ge", "Ge", "Ge", "Ge", "Ge", "Ge", "Ge", "Ge", "Ge", "Ge", "Ge", "Ge", "Ge", "Ge", "Ge", "Ge", "Ge", "Ge", "Ge", "Ge", "Ge", "Ge", "Ge", "Ge", "Ge", "Ge", "Ge", "Ge", "S", "S", "S", "Cu", "S", "S", "S", "S", "S", "Ge", "Cu", "Cu", "S", "Cu", "S", "S", "S", "S", "S", "Cu", "Cu", "Cu", "Cu", "S", "S", "S", "S", "S", "S", "S", "S", "Cu", "Cu", "Cu", "Cu", "S", "S", "S", "S", "S", "S", "S", "S", "Cu", "Cu", "Cu", "Cu", "S", "S", "S", "S"], "cartesian_positions_angstrom": [[-6.256, 0.081, -17.423], [-0.309, 0.113, -17.41], [-7.995, 2.99, -17.368], [-2.272, 2.763, -17.207], [-11.346, 3.709, -17.173], [-8.44, 0.746, -16.948], [-2.885, 0.503, -17.069], [-5.634, 3.511, -17.095], [-9.249, 4.235, -16.299], [-3.492, 4.127, -16.209], [-11.302, 1.498, -16.251], [-5.119, 1.31, -16.238], [-0.899, 2.984, -15.328], [-8.165, 1.167, -14.468], [-8.912, 4.778, -13.905], [-5.887, 1.297, -13.864], [-11.146, 5.219, -13.652], [-2.462, 0.903, -13.459], [-5.541, 4.627, -13.378], [-3.57, 4.853, -12.238], [-2.08, 2.722, -12.106], [-11.883, 3.983, -11.927], [-7.58, 3.71, -11.952], [-10.054, 2.616, -11.726], [-6.102, 1.642, -10.338], [-7.91, 5.604, -10.183], [-4.092, 0.164, -10.018], [-0.056, 5.611, -10.022], [-2.027, 1.477, -9.958], [-10.017, 1.24, -9.93], [-6.04, 2.777, -8.105], [-4.06, 4.273, -8.069], [-7.985, 4.287, -8.074], [-9.992, 2.826, -8.018], [-12.02, 4.239, -8.004], [-2.014, 2.892, -7.979], [-2.007, 1.419, -6.02], [-10.033, 1.419, -6.02], [-6.02, 1.419, -6.02], [0.0, 0.0, -6.02], [-8.027, 0.0, -6.02], [-4.013, 0.0, -6.02], [0.0, 4.257, -4.013], [-8.027, 4.257, -4.013], [-4.013, 4.257, -4.013], [-10.033, 2.838, -4.013], [-6.02, 2.838, -4.013], [-2.007, 2.838, -4.013], [-10.033, 1.419, -2.007], [-6.02, 1.419, -2.007], [-2.007, 1.419, -2.007], [-8.027, 0.0, -2.007], [-4.013, 0.0, -2.007], [0.0, 0.0, -2.007], [-8.027, 4.257, 0.0], [-4.013, 4.257, 0.0], [0.0, 4.257, 0.0], [-6.02, 2.838, 0.0], [-2.007, 2.838, 0.0], [-10.033, 2.838, 0.0], [-6.02, 1.419, 2.007], [-2.007, 1.419, 2.007], [-10.033, 1.419, 2.007], [-4.013, 0.0, 2.007], [0.0, 0.0, 2.007], [-8.027, 0.0, 2.007], [-4.013, 4.257, 4.013], [0.0, 4.257, 4.013], [-8.027, 4.257, 4.013], [-2.007, 2.838, 4.013], [-10.033, 2.838, 4.013], [-6.02, 2.838, 4.013], [-2.007, 1.419, 6.02], [-10.033, 1.419, 6.02], [-6.02, 1.419, 6.02], [0.0, 0.0, 6.02], [-8.027, 0.0, 6.02], [-4.013, 0.0, 6.02], [-4.013, 4.237, 7.991], [-0.002, 4.259, 8.032], [-8.026, 4.267, 8.053], [-1.986, 2.838, 8.03], [-6.034, 2.828, 8.055], [-10.041, 2.82, 8.05], [-3.976, 0.059, 9.91], [-10.079, 1.34, 10.045], [-8.01, 5.674, 10.089], [-1.99, 1.477, 10.083], [-0.058, 5.583, 10.099], [-5.989, 1.466, 10.122], [-3.887, 4.489, 11.962], [-10.052, 2.711, 12.054], [-8.084, 4.169, 12.074], [-5.872, 3.032, 12.109], [-0.053, 4.098, 12.157], [-2.184, 2.701, 12.26], [-3.494, 0.733, 13.56], [-10.055, 0.965, 13.816], [-0.001, 5.603, 13.857], [-8.237, 5.352, 13.968], [-5.423, 1.908, 14.051], [-4.384, 3.47, 15.397], [-3.061, 5.299, 15.412], [-9.708, 1.783, 15.975], [-11.22, 3.16, 16.29], [-6.364, 4.045, 16.37], [-2.976, 2.632, 17.12], [-0.867, 2.049, 17.441], [-3.848, 0.577, 17.412], [-6.49, 2.112, 17.468], [-0.238, 5.634, 17.719], [-10.09, 0.376, 17.654], [-5.968, 5.603, 17.733], [-7.152, 2.771, 19.526], [-1.015, 2.836, 19.639], [-8.933, 5.693, 19.467], [-2.969, 5.686, 19.484], [-6.472, 5.001, 20.042], [-0.45, 5.114, 20.067], [-9.392, 2.184, 20.336], [-3.588, 2.131, 20.282], [-5.945, 1.571, 20.676], [-11.822, 1.637, 20.746], [-4.109, 4.402, 20.593], [-10.098, 4.419, 20.607], [-7.082, 4.423, 22.369], [-1.055, 4.46, 22.384], [-8.88, 1.562, 22.518], [-2.885, 1.562, 22.425], [-6.492, 2.169, 22.977], [-0.46, 2.203, 23.006], [-9.52, 4.998, 22.977], [-3.502, 5.006, 22.955], [-5.906, 5.578, 23.55], [-11.921, 5.602, 23.581], [-4.088, 2.777, 23.521], [-10.059, 2.784, 23.639], [-7.066, 2.739, 25.288], [-1.064, 2.766, 25.277], [-8.897, 5.597, 25.341], [-2.897, 5.581, 25.306], [-6.493, 4.966, 25.891], [-0.515, 4.999, 25.913], [-9.458, 2.187, 25.92], [-3.543, 2.144, 25.73], [-5.866, 1.522, 26.405], [-11.878, 1.565, 26.388], [-4.091, 4.339, 26.407], [-10.063, 4.441, 26.538]]}, "structure_relaxed_in_r2scan": {"lattice_angstrom": [[0.0, 5.676, 0.0], [-12.04, 0.0, 0.0], [-0.806, -1.478, 45.819]], "species": ["S", "S", "S", "S", "Cu", "Cu", "Cu", "Cu", "S", "S", "S", "S", "Ge", "S", "Ge", "Ge", "S", "S", "S", "Ge", "Ge", "Ge", "Ge", "S", "Ge", "Ge", "Ge", "Ge", "Ge", "Ge", "Ge", "Ge", "Ge", "Ge", "Ge", "Ge", "Ge", "Ge", "Ge", "Ge", "Ge", "Ge", "Ge", "Ge", "Ge", "Ge", "Ge", "Ge", "Ge", "Ge", "Ge", "Ge", "Ge", "Ge", "Ge", "Ge", "Ge", "Ge", "Ge", "Ge", "Ge", "Ge", "Ge", "Ge", "Ge", "Ge", "Ge", "Ge", "Ge", "Ge", "Ge", "Ge", "Ge", "Ge", "Ge", "Ge", "Ge", "Ge", "Ge", "Ge", "Ge", "Ge", "Ge", "Ge", "Ge", "Ge", "Ge", "Ge", "Ge", "Ge", "Ge", "Ge", "Ge", "Ge", "Ge", "Ge", "Ge", "Ge", "S", "S", "S", "Cu", "S", "S", "S", "S", "S", "Ge", "Cu", "Cu", "S", "Cu", "S", "S", "S", "S", "S", "Cu", "Cu", "Cu", "Cu", "S", "S", "S", "S", "S", "S", "S", "S", "Cu", "Cu", "Cu", "Cu", "S", "S", "S", "S", "S", "S", "S", "S", "Cu", "Cu", "Cu", "Cu", "S", "S", "S", "S"], "cartesian_positions_angstrom": [[-6.24, 0.093, -17.369], [-0.277, 0.144, -17.457], [-8.003, 2.976, -17.348], [-2.242, 2.779, -17.168], [-11.347, 3.73, -17.202], [-8.402, 0.733, -16.878], [-2.95, 0.556, -17.083], [-5.638, 3.518, -17.051], [-9.231, 4.283, -16.329], [-3.473, 4.173, -16.234], [-11.294, 1.524, -16.286], [-5.117, 1.354, -16.201], [-0.849, 2.98, -15.307], [-8.136, 1.188, -14.394], [-8.92, 4.788, -13.887], [-5.857, 1.285, -13.759], [-11.168, 5.217, -13.647], [-2.487, 0.859, -13.402], [-5.512, 4.582, -13.418], [-3.58, 4.828, -12.212], [-2.065, 2.71, -12.087], [-11.882, 3.988, -11.902], [-7.599, 3.669, -11.929], [-10.052, 2.626, -11.734], [-6.116, 1.63, -10.313], [-7.92, 5.589, -10.187], [-4.099, 0.156, -10.001], [-0.062, 5.618, -10.006], [-2.035, 1.463, -9.944], [-10.017, 1.245, -9.926], [-6.04, 2.783, -8.094], [-4.064, 4.264, -8.061], [-7.988, 4.285, -8.064], [-9.993, 2.825, -8.019], [-12.026, 4.227, -7.994], [-2.015, 2.886, -7.976], [-2.007, 1.419, -6.02], [-10.033, 1.419, -6.02], [-6.02, 1.419, -6.02], [0.0, 0.0, -6.02], [-8.027, 0.0, -6.02], [-4.013, 0.0, -6.02], [0.0, 4.257, -4.013], [-8.027, 4.257, -4.013], [-4.013, 4.257, -4.013], [-10.033, 2.838, -4.013], [-6.02, 2.838, -4.013], [-2.007, 2.838, -4.013], [-10.033, 1.419, -2.007], [-6.02, 1.419, -2.007], [-2.007, 1.419, -2.007], [-8.027, 0.0, -2.007], [-4.013, 0.0, -2.007], [0.0, 0.0, -2.007], [-8.027, 4.257, 0.0], [-4.013, 4.257, 0.0], [0.0, 4.257, 0.0], [-6.02, 2.838, 0.0], [-2.007, 2.838, 0.0], [-10.033, 2.838, 0.0], [-6.02, 1.419, 2.007], [-2.007, 1.419, 2.007], [-10.033, 1.419, 2.007], [-4.013, 0.0, 2.007], [0.0, 0.0, 2.007], [-8.027, 0.0, 2.007], [-4.013, 4.257, 4.013], [0.0, 4.257, 4.013], [-8.027, 4.257, 4.013], [-2.007, 2.838, 4.013], [-10.033, 2.838, 4.013], [-6.02, 2.838, 4.013], [-2.007, 1.419, 6.02], [-10.033, 1.419, 6.02], [-6.02, 1.419, 6.02], [0.0, 0.0, 6.02], [-8.027, 0.0, 6.02], [-4.013, 0.0, 6.02], [-4.018, 4.239, 7.988], [-0.002, 4.249, 8.019], [-8.026, 4.262, 8.046], [-1.99, 2.841, 8.019], [-6.036, 2.833, 8.044], [-10.041, 2.819, 8.044], [-3.98, 0.056, 9.905], [-10.078, 1.335, 10.031], [-8.008, 5.673, 10.073], [-1.989, 1.476, 10.058], [-0.064, 5.585, 10.075], [-5.992, 1.472, 10.106], [-3.866, 4.485, 11.967], [-10.047, 2.715, 12.048], [-8.074, 4.176, 12.052], [-5.863, 3.046, 12.086], [-0.051, 4.102, 12.111], [-2.168, 2.691, 12.239], [-3.483, 0.738, 13.546], [-10.071, 0.97, 13.789], [-0.024, 5.62, 13.812], [-8.266, 5.358, 13.957], [-5.42, 1.892, 14.025], [-4.429, 3.438, 15.392], [-3.08, 5.262, 15.382], [-9.738, 1.802, 15.929], [-11.264, 3.168, 16.228], [-6.398, 4.071, 16.4], [-2.998, 2.629, 17.123], [-0.882, 2.052, 17.412], [-3.865, 0.562, 17.363], [-6.431, 2.126, 17.448], [-0.245, 5.652, 17.698], [-10.09, 0.381, 17.603], [-5.981, 5.625, 17.745], [-7.115, 2.769, 19.529], [-1.006, 2.842, 19.633], [-8.934, 5.695, 19.408], [-2.983, 5.68, 19.458], [-6.476, 4.993, 20.074], [-0.42, 5.114, 20.051], [-9.394, 2.168, 20.284], [-3.521, 2.117, 20.279], [-5.927, 1.57, 20.682], [-11.806, 1.628, 20.72], [-4.082, 4.384, 20.58], [-10.074, 4.399, 20.55], [-7.057, 4.424, 22.362], [-1.046, 4.486, 22.381], [-8.886, 1.553, 22.516], [-2.858, 1.564, 22.458], [-6.506, 2.167, 23.021], [-0.448, 2.216, 23.023], [-9.541, 5.016, 22.954], [-3.478, 5.019, 22.976], [-5.888, 5.587, 23.542], [-11.911, 5.609, 23.58], [-4.075, 2.8, 23.538], [-10.061, 2.809, 23.621], [-7.076, 2.758, 25.351], [-1.054, 2.782, 25.338], [-8.897, 5.598, 25.394], [-2.872, 5.601, 25.391], [-6.471, 4.99, 25.884], [-0.501, 4.998, 25.986], [-9.477, 2.196, 25.9], [-3.598, 2.154, 25.734], [-5.873, 1.516, 26.458], [-11.871, 1.559, 26.432], [-4.06, 4.345, 26.482], [-10.052, 4.429, 26.575]]}}, {"contact_face": "(100)", "contact_strains_percent": [4.1, -1.9], "area_angstrom2": 68.3, "formula": "Cu16Ge87S41", "electron_barrier_eV": 0.76, "hole_barrier_eV": -0.11, "interface_energy_J_per_m2": 0.26, "k_mesh": [6, 2, 1], "largest_force_eV_per_angstrom": 0.064, "relaxation_settled": true, "thickest_mixed_layer_angstrom": 3.1, "contact_atoms": 57, "contact_atoms_over_3.6_angstrom_from_the_semiconductors": 40, "structure_from_the_learned_potential": {"lattice_angstrom": [[0.0, 5.676, 0.0], [-12.04, 0.0, 0.0], [4.314, 2.633, 46.126]], "species": ["S", "S", "S", "S", "Cu", "Cu", "Cu", "Cu", "S", "S", "S", "S", "Ge", "S", "S", "S", "Ge", "S", "Ge", "Ge", "Ge", "S", "Ge", "Ge", "Ge", "Ge", "Ge", "Ge", "Ge", "Ge", "Ge", "Ge", "Ge", "Ge", "Ge", "Ge", "Ge", "Ge", "Ge", "Ge", "Ge", "Ge", "Ge", "Ge", "Ge", "Ge", "Ge", "Ge", "Ge", "Ge", "Ge", "Ge", "Ge", "Ge", "Ge", "Ge", "Ge", "Ge", "Ge", "Ge", "Ge", "Ge", "Ge", "Ge", "Ge", "Ge", "Ge", "Ge", "Ge", "Ge", "Ge", "Ge", "Ge", "Ge", "Ge", "Ge", "Ge", "Ge", "Ge", "Ge", "Ge", "Ge", "Ge", "Ge", "Ge", "Ge", "Ge", "Ge", "Ge", "Ge", "Ge", "Ge", "Ge", "Ge", "Ge", "Ge", "Ge", "Ge", "Ge", "Ge", "Ge", "Ge", "S", "S", "Ge", "S", "Ge", "S", "S", "S", "S", "S", "Cu", "Cu", "Cu", "S", "Cu", "S", "S", "S", "S", "S", "S", "S", "Cu", "Cu", "Cu", "Cu", "S", "S", "S", "S", "S", "S", "S", "S", "Cu", "Cu", "Cu", "Cu", "S", "S", "S", "S"], "cartesian_positions_angstrom": [[-6.361, 3.28, -19.557], [-3.112, 4.885, -19.434], [-9.265, 4.863, -19.437], [-0.132, 3.222, -19.411], [-6.95, 5.554, -19.221], [-0.72, 5.529, -19.127], [-9.816, 2.533, -19.106], [-3.519, 2.557, -19.014], [-7.496, 2.026, -18.431], [-4.393, 0.437, -18.396], [-1.327, 1.964, -18.338], [-10.479, 0.402, -18.341], [-4.606, 3.17, -16.801], [-6.558, 5.038, -15.982], [-9.54, 3.541, -15.653], [-2.713, 3.664, -15.585], [-5.113, 1.044, -15.368], [-11.944, 1.207, -15.231], [-8.405, 5.175, -14.518], [-9.922, 1.719, -14.357], [-3.314, 5.358, -14.266], [-6.524, 1.631, -13.678], [-1.159, 0.635, -13.5], [-8.065, 4.327, -12.161], [-3.846, 4.155, -12.168], [-10.078, 2.905, -12.141], [-0.102, 4.384, -12.092], [-1.844, 2.636, -12.028], [-5.991, 2.991, -12.0], [-8.054, 0.082, -10.146], [-3.974, 5.623, -10.125], [-10.091, 1.472, -10.098], [-5.985, 1.43, -10.071], [0.003, 5.632, -9.974], [-1.98, 1.387, -9.944], [-8.023, 4.302, -8.098], [-4.028, 4.271, -8.05], [-6.023, 2.831, -8.044], [-10.01, 2.834, -8.043], [-2.021, 2.853, -7.996], [-12.021, 4.226, -7.989], [-2.007, 1.419, -6.02], [-10.033, 1.419, -6.02], [-6.02, 1.419, -6.02], [0.0, 0.0, -6.02], [-8.027, 0.0, -6.02], [-4.013, 0.0, -6.02], [0.0, 4.257, -4.013], [-8.027, 4.257, -4.013], [-4.013, 4.257, -4.013], [-10.033, 2.838, -4.013], [-6.02, 2.838, -4.013], [-2.007, 2.838, -4.013], [-10.033, 1.419, -2.007], [-6.02, 1.419, -2.007], [-2.007, 1.419, -2.007], [-8.027, 0.0, -2.007], [-4.013, 0.0, -2.007], [0.0, 0.0, -2.007], [-8.027, 4.257, 0.0], [-4.013, 4.257, 0.0], [0.0, 4.257, 0.0], [-6.02, 2.838, 0.0], [-2.007, 2.838, 0.0], [-10.033, 2.838, 0.0], [-6.02, 1.419, 2.007], [-2.007, 1.419, 2.007], [-10.033, 1.419, 2.007], [-4.013, 0.0, 2.007], [0.0, 0.0, 2.007], [-8.027, 0.0, 2.007], [-4.013, 4.257, 4.013], [0.0, 4.257, 4.013], [-8.027, 4.257, 4.013], [-2.007, 2.838, 4.013], [-10.033, 2.838, 4.013], [-6.02, 2.838, 4.013], [-2.007, 1.419, 6.02], [-10.033, 1.419, 6.02], [-6.02, 1.419, 6.02], [0.0, 0.0, 6.02], [-8.027, 0.0, 6.02], [-4.013, 0.0, 6.02], [-4.0, 4.195, 7.954], [-6.072, 2.867, 7.978], [-1.964, 2.838, 8.031], [-8.082, 4.288, 8.067], [-12.002, 4.299, 8.087], [-10.031, 2.798, 8.111], [-4.034, 5.642, 9.888], [-6.048, 1.352, 9.877], [-2.048, 1.432, 10.054], [-12.001, 0.096, 10.105], [-8.044, 5.611, 10.158], [-9.986, 1.537, 10.294], [-4.177, 4.33, 11.938], [-5.905, 2.604, 11.929], [-2.074, 2.994, 11.981], [-11.975, 4.237, 12.053], [-7.926, 4.064, 12.21], [-10.034, 2.656, 12.632], [-5.258, 0.538, 13.278], [-0.662, 5.395, 13.96], [-7.24, 5.357, 13.985], [-1.995, 1.631, 14.049], [-3.952, 1.095, 15.037], [-11.068, 0.924, 15.436], [-0.713, 2.516, 15.64], [-11.99, 0.291, 17.696], [-6.206, 0.17, 17.858], [-9.005, 1.763, 17.819], [-3.252, 1.773, 18.06], [-11.17, 2.328, 18.535], [-8.442, 5.303, 18.597], [-5.529, 2.28, 18.691], [-10.763, 4.625, 18.724], [-2.823, 5.306, 18.91], [-5.017, 4.616, 18.971], [-7.817, 2.994, 18.938], [-2.039, 3.061, 19.063], [-7.842, 0.184, 20.831], [-1.753, 0.21, 20.855], [-4.843, 1.793, 20.894], [-10.815, 1.826, 20.788], [-5.5, 5.232, 21.362], [-11.404, 5.268, 21.378], [-2.388, 2.477, 21.387], [-8.436, 2.432, 21.342], [-2.957, 4.7, 22.006], [-9.044, 4.666, 21.95], [-6.034, 2.999, 22.006], [-11.995, 3.041, 21.926], [-6.031, 0.168, 23.676], [-12.012, 0.21, 23.715], [-2.978, 1.872, 23.64], [-9.021, 1.835, 23.669], [-5.464, 2.403, 24.31], [-11.41, 2.429, 24.283], [-2.432, 5.314, 24.272], [-8.435, 5.288, 24.297], [-4.837, 4.646, 24.796], [-10.813, 4.679, 24.835], [-7.83, 3.034, 24.797], [-1.785, 3.053, 24.789]]}, "structure_relaxed_in_r2scan": {"lattice_angstrom": [[0.0, 5.676, 0.0], [-12.04, 0.0, 0.0], [4.347, 2.625, 46.217]], "species": ["S", "S", "S", "S", "Cu", "Cu", "Cu", "Cu", "S", "S", "S", "S", "Ge", "S", "S", "S", "Ge", "S", "Ge", "Ge", "Ge", "S", "Ge", "Ge", "Ge", "Ge", "Ge", "Ge", "Ge", "Ge", "Ge", "Ge", "Ge", "Ge", "Ge", "Ge", "Ge", "Ge", "Ge", "Ge", "Ge", "Ge", "Ge", "Ge", "Ge", "Ge", "Ge", "Ge", "Ge", "Ge", "Ge", "Ge", "Ge", "Ge", "Ge", "Ge", "Ge", "Ge", "Ge", "Ge", "Ge", "Ge", "Ge", "Ge", "Ge", "Ge", "Ge", "Ge", "Ge", "Ge", "Ge", "Ge", "Ge", "Ge", "Ge", "Ge", "Ge", "Ge", "Ge", "Ge", "Ge", "Ge", "Ge", "Ge", "Ge", "Ge", "Ge", "Ge", "Ge", "Ge", "Ge", "Ge", "Ge", "Ge", "Ge", "Ge", "Ge", "Ge", "Ge", "Ge", "Ge", "Ge", "S", "S", "Ge", "S", "Ge", "S", "S", "S", "S", "S", "Cu", "Cu", "Cu", "S", "Cu", "S", "S", "S", "S", "S", "S", "S", "Cu", "Cu", "Cu", "Cu", "S", "S", "S", "S", "S", "S", "S", "S", "Cu", "Cu", "Cu", "Cu", "S", "S", "S", "S"], "cartesian_positions_angstrom": [[-6.363, 3.272, -19.558], [-3.134, 4.872, -19.445], [-9.276, 4.872, -19.459], [-0.156, 3.231, -19.431], [-6.904, 5.53, -19.216], [-0.687, 5.541, -19.108], [-9.812, 2.571, -19.116], [-3.637, 2.55, -19.02], [-7.521, 1.997, -18.476], [-4.404, 0.428, -18.428], [-1.349, 1.959, -18.375], [-10.484, 0.442, -18.39], [-4.64, 3.209, -16.728], [-6.514, 4.999, -15.932], [-9.495, 3.509, -15.62], [-2.728, 3.69, -15.565], [-5.106, 1.057, -15.308], [-11.922, 1.194, -15.217], [-8.394, 5.134, -14.458], [-9.904, 1.702, -14.318], [-3.286, 5.389, -14.22], [-6.55, 1.602, -13.656], [-1.129, 0.647, -13.468], [-8.056, 4.296, -12.108], [-3.854, 4.158, -12.144], [-10.073, 2.893, -12.096], [-0.092, 4.387, -12.085], [-1.834, 2.646, -12.031], [-5.99, 2.971, -11.978], [-8.05, 0.086, -10.125], [-3.966, 5.621, -10.097], [-10.095, 1.459, -10.064], [-5.976, 1.425, -10.06], [0.003, 5.628, -9.969], [-1.978, 1.392, -9.946], [-8.021, 4.294, -8.089], [-4.023, 4.262, -8.039], [-6.017, 2.83, -8.038], [-10.014, 2.845, -8.032], [-2.017, 2.85, -7.995], [-12.024, 4.229, -7.986], [-2.007, 1.419, -6.02], [-10.033, 1.419, -6.02], [-6.02, 1.419, -6.02], [0.0, 0.0, -6.02], [-8.027, 0.0, -6.02], [-4.013, 0.0, -6.02], [0.0, 4.257, -4.013], [-8.027, 4.257, -4.013], [-4.013, 4.257, -4.013], [-10.033, 2.838, -4.013], [-6.02, 2.838, -4.013], [-2.007, 2.838, -4.013], [-10.033, 1.419, -2.007], [-6.02, 1.419, -2.007], [-2.007, 1.419, -2.007], [-8.027, 0.0, -2.007], [-4.013, 0.0, -2.007], [0.0, 0.0, -2.007], [-8.027, 4.257, 0.0], [-4.013, 4.257, 0.0], [0.0, 4.257, 0.0], [-6.02, 2.838, 0.0], [-2.007, 2.838, 0.0], [-10.033, 2.838, 0.0], [-6.02, 1.419, 2.007], [-2.007, 1.419, 2.007], [-10.033, 1.419, 2.007], [-4.013, 0.0, 2.007], [0.0, 0.0, 2.007], [-8.027, 0.0, 2.007], [-4.013, 4.257, 4.013], [0.0, 4.257, 4.013], [-8.027, 4.257, 4.013], [-2.007, 2.838, 4.013], [-10.033, 2.838, 4.013], [-6.02, 2.838, 4.013], [-2.007, 1.419, 6.02], [-10.033, 1.419, 6.02], [-6.02, 1.419, 6.02], [0.0, 0.0, 6.02], [-8.027, 0.0, 6.02], [-4.013, 0.0, 6.02], [-4.002, 4.199, 7.951], [-6.068, 2.867, 7.971], [-1.973, 2.844, 8.021], [-8.078, 4.277, 8.058], [-12.006, 4.29, 8.079], [-10.029, 2.793, 8.101], [-4.044, 5.645, 9.878], [-6.051, 1.361, 9.875], [-2.061, 1.426, 10.029], [-12.01, 0.091, 10.09], [-8.044, 5.602, 10.147], [-9.989, 1.524, 10.275], [-4.179, 4.338, 11.93], [-5.902, 2.609, 11.935], [-2.087, 2.983, 11.964], [-11.996, 4.229, 12.026], [-7.922, 4.066, 12.196], [-10.038, 2.674, 12.591], [-5.267, 0.54, 13.268], [-0.702, 5.402, 13.932], [-7.273, 5.399, 13.957], [-2.021, 1.641, 14.036], [-3.97, 1.092, 15.035], [-11.095, 0.91, 15.308], [-0.715, 2.516, 15.616], [-11.932, 0.286, 17.648], [-6.178, 0.199, 17.866], [-8.973, 1.764, 17.816], [-3.196, 1.751, 18.062], [-11.147, 2.299, 18.503], [-8.394, 5.3, 18.531], [-5.486, 2.301, 18.668], [-10.708, 4.596, 18.619], [-2.768, 5.272, 18.877], [-4.995, 4.624, 18.965], [-7.797, 3.0, 18.934], [-2.012, 3.061, 19.045], [-7.865, 0.19, 20.842], [-1.74, 0.208, 20.868], [-4.849, 1.793, 20.907], [-10.816, 1.819, 20.792], [-5.528, 5.258, 21.383], [-11.427, 5.297, 21.439], [-2.376, 2.469, 21.4], [-8.461, 2.426, 21.369], [-2.93, 4.688, 22.016], [-9.086, 4.662, 21.93], [-6.036, 3.028, 22.005], [-11.993, 3.068, 21.898], [-6.036, 0.189, 23.709], [-12.019, 0.235, 23.805], [-2.974, 1.854, 23.676], [-9.035, 1.824, 23.713], [-5.481, 2.424, 24.327], [-11.439, 2.436, 24.335], [-2.429, 5.295, 24.308], [-8.471, 5.28, 24.332], [-4.839, 4.654, 24.818], [-10.813, 4.677, 24.891], [-7.845, 3.042, 24.825], [-1.791, 3.05, 24.82]]}}], "notes_on_the_results": {"notes": ["at electron barriers under 0.28 eV the Fermi level is inside r²SCAN's own conduction band, whose electrons may hold the barrier up", "at hole barriers under 0.02 eV the Fermi level is inside r²SCAN's own valence band, whose holes may hold the barrier up", "in all of its cells the two crystals have mixed, so the interface isn't abrupt: the barrier there is that of the mixed layer found, and not of the contact's own crystal and face, and the interface energy includes the heat of that reaction, as far as this thin cell and short search let it go", "the search could add or remove atoms at the chemical potentials given, as if from a reservoir, and the interface energy includes what that gained; had the two crystals been their only source, with pure elements left over, the same cells would give 0.30 J/m², or less if those elements reacted in turn"]}, "run_times": ["structure search with the learned potential PET-MAD, 3 runs (93 to 149 atoms): 406 to 660 s each on 16 vCPUs (AMD EPYC).", "r²SCAN relaxation in our DFT code, 3 runs (93 to 149 atoms): 92 to 267 s each on 16 vCPUs (AMD EPYC).", "r²SCAN single point in our DFT code (93 atoms): 689 s on 16 vCPUs (Intel Xeon).", "r²SCAN single point in our DFT code, 2 runs (144 to 149 atoms): 299 to 384 s each on 16 vCPUs (AMD EPYC, Intel Xeon)."]}